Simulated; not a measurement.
{"formula": "Cu2SiSe3", "space_group": "Cc", "property": "band gap", "method": {"name": "HSE06, without phonons or spin–orbit coupling, but for the values that name the coupling", "program": "dft", "known_error": "In our tests on 80 compounds of Cu or Ag, HSE06 missed the measured gap by 0.35 eV on average, and was usually too narrow."}, "structure": {"cell": {"a": 6.676, "b": 11.729, "c": 6.681, "beta": 108.48}, "sites": [["Cu", "4a", 0, 0.0869, 0], ["Cu", "4a", 0.0093, 0.2549, 0.5022], ["Si", "4a", 0.0264, 0.4152, 0.0232], ["Se", "4a", 0.383, 0.4153, 0.1219], ["Se", "4a", 0.3877, 0.0786, 0.1438], ["Se", "4a", 0.388, 0.2417, 0.6259]], "relaxed_in": "r²SCAN", "starting_structure": "a calculated one from the Materials Project"}, "values": {"band_gap_eV": 1.4, "gap_type": "direct", "valence_top_at": "Γ", "conduction_bottom_at": "Γ", "least_direct_gap_eV": 1.4, "band_gap_with_spin_orbit_eV": 1.38}, "ground_state": {"method": "r²SCAN", "program": "dft", "energy_above_hull_meV_per_atom": 19, "band_gap_eV": 0.68, "magnetic_order": "none"}, "notes_on_the_results": {"notes": ["The gap with spin–orbit coupling is HSE06's, less the 0.02 eV that the coupling takes from the gap in r²SCAN on this structure."]}, "run_times": {"this_property": ["HSE06 single point with band energies (12 atoms, 4×4×4 k-mesh, bands at 1 k-point): 1.7 min on 16 vCPUs (AMD EPYC).", "r²SCAN+SOC single point with band energies (12 atoms, 4×4×4 k-mesh, with a search for the band edges): 5.9 min on 16 vCPUs (AMD EPYC).", "Together these used 2.0 vCPU-hours.", "Of these, the runs added for a study of the band edges with spin–orbit coupling used 94 vCPU-minutes."]}}